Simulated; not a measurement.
{"defect": "a vacancy of O", "passivant": "2 F", "place": "6.3 Å into the amorphous InGa₃Zn₂O₈ from interface 1, amorphous InGa₃Zn₂O₈ under amorphous HfO₂", "stack": "amorphous HfO₂ on amorphous InGa₃Zn₂O₈", "series": ["the passivants of one O vacancy (at O65, a vacancy of O) in a stack of amorphous HfO₂ on amorphous InGa₃Zn₂O₈, by the passivant", "2 F at the O vacancy of amorphous InGa₃Zn₂O₈ in a stack of amorphous HfO₂ on amorphous InGa₃Zn₂O₈, by its depth at interface 1, amorphous InGa₃Zn₂O₈ under amorphous HfO₂", "2 F, at the vacancy that O65 leaves in a stack of amorphous HfO₂ on amorphous InGa₃Zn₂O₈, and in stacks made from the same glass, by the channel's share of In among In and Ga"], "model": "The clean cell has 260 atoms and is 11.0 × 11.0 Å in the plane. It repeats 14 Å of amorphous InGa₃Zn₂O₈ and 12 Å of amorphous HfO₂, with no vacuum. The periodic stack has 14 Å of amorphous InGa₃Zn₂O₈ and 12 Å of amorphous HfO₂, with two abrupt interfaces and no hydrogen. Both glasses were melted and quenched together, with walls to keep their cations from mixing, on the learned potential NEP89, and then annealed on the learned potential PET-MAD, while a restraint kept the layers from polarising along the normal. This one was chosen from 8 that r²SCAN relaxed, by their energies, gaps, built-in fields and odd coordinations. It was quenched as InGaZnO₄, and Ga then replaced half of the In, evenly in depth and on the sites with fewer neighbours. r²SCAN aged it by keeping whichever of 601 local disturbances lowered it, and relaxed its atoms and its period at a fixed area. The glass rearranged on that replacement, with atoms moving by up to 2.3 Å, so a site may have other neighbours than in the InGaZnO₄ stack. It is one model of many possible local structures.", "method": "Plane-wave PAW DFT in our DFT code, with waves that fade out about a cutoff of 510 eV and end at 561, the one k-point (¼, ¼, ¼) and 0.01 eV of Gaussian smearing. The meta-GGA r²SCAN and the screened hybrid HSE06 each relaxed all the atoms, at a fixed lattice. The learned potential PET-MAD, which knows no charge, relaxed 86 starts of the bare defect and 106 with the passivant, and proposed their forms. Rough neutral single points, and then the relaxed states' orbitals, suggested which charges could be stable with the Fermi level between about 0.0 and 3.1 eV on HSE06's scale below. No charge past ±4 was tried, nor past ±2 in a cell that differs from the clean one only by an O atom or an added H. r²SCAN relaxed the likeliest forms, and any that were built by rule, with the charge +2, +1, 0, −1 or −2 when bare and +2, +1 or 0 with the passivant. In each charge that the bare defect or the passivated one held, it also relaxed any new form among the lowest two that another learned potential found from those forms and 32 or more distortions. For the bare and the passivated defect that search had two rounds, whose starts and forms are counted together, repeats included. The second had more and other distortions, and handed up to twice as many forms to r²SCAN. HSE06 relaxed the lowest of them, and further starts. Each charge's lowest state was then solved again with a free spin and a search for lower electronic states. A charge counts only if it stays at the defect, and its periodic images are removed by this study's own solution of Komsa and Pasquarello's model for layered dielectrics. The single points are only of the charges that HSE06 holds. So small a cell can't show a shallow level. A layer's band edges are calculated apart, in the same functional on a k-mesh, and lined up by the potential at its inner atoms. They are the bulk material's, and lack a thin layer's confinement, though a monolayer's are those of the lone sheet. A crystal's have r²SCAN's shift from spin–orbit coupling, which nothing else has, and a glass's lie in the tails of its bands. No energy has vibrations or temperature.", "known_errors": "Against 10 measured activation energies of H₂'s reaction with dangling bonds and of the H's loss, with zero-point terms, HSE06 was 0.35 eV off on average (16% of their size). That missed our marks, but beat predicting no change between like cases. The others' mean misses were: HISS 0.36 eV (17%), r²SCAN 0.39 eV (18%). At the Si and Ge of a channel, its barriers counted from H₂ in the gas were on average 0.33 eV too low (21%), and its energies to free an H atom 0.48 eV too high (18%). Some of the measured barriers count from H₂ dissolved in the oxide, which could move that first error by 0.1 eV (6%) either way. Those are all in Si, SiGe, SiC or SiO₂, and no other material's, passivant's or step's energy was checked. r²SCAN's anharmonic X–H stretches were on average 2.6% from 12 measured ones, some of them on free surfaces. That failed our check, as it did no better between like cases than predicting no change. Against 10 measured levels of dangling bonds at Si and SiC under SiO₂, HSE06 was 0.58 eV off on average (28% of the gap). That failed our check, as it did no better between like cases than predicting no change. On Si its +1/0 levels were on average 0.31 eV too low (28%), and its 0/−1 levels 0.13 eV too high (12%). On SiC those of a C adatom over a second-layer C, which may not be the measured centre, were 2.01 eV too high (62%). Against 46 measured levels of main-group defects in bulk crystals, placed in the middle of such stacks' channels, HSE06 gave a value for 43, and was 0.13 eV off on average (7% of the gap). That missed our marks, but beat predicting no change between like cases. Against 24 measured levels of transition metals placed likewise, HSE06 was 0.18 eV off on average (13% of the gap). That passed our check. Against 9 measured levels in insulators, which are less surely assigned, HSE06 gave a value for 7, and was 0.54 eV off on average (8% of the insulator's calculated gap), mostly too low. That missed our marks, but beat predicting no change between like cases. Against 36 measured valence offsets at insulators, HSE06 was 0.73 eV off on average (36% of their size), mostly too low. That missed our marks, but beat predicting no change between like cases. HSE06's isotropic hyperfine couplings were a median of 22% from 9 measured ones. That missed our marks, but beat predicting no change between like cases. A 4×4 k-mesh moved r²SCAN's formation energies of seven defects by up to 0.03 eV (about 1%) in a stack on Si that is 12 Å wide, and a Si vacancy's by 0.18 eV (about 5%) in one of 11 Å. The search for forms had one round unless the method says two, and it can miss a lower one, above all in a glass. After one round, a harder search put some charge over 0.1 eV lower in r²SCAN in 18 of 70 random defects, by 0.55 eV on average (19% of those formation energies) and up to 1.3. After two, a third round did so in 8 of 50 others, by 0.47 eV on average (23% of those formation energies) and up to 1.0. A state with fewer than two unpaired electrons had our DFT code's light search for lower electronic states, and its standard one lowered none of 180 such states. In 139 defects, VASP's r²SCAN levels on the same structures differed by 0.02 eV on average (0.8% of the first layer's HSE06 gap). In 73 cases drawn at random, a wider search from another seed found a passivated form over 0.1 eV lower in r²SCAN for 21, by up to 3.44 eV (74% of its binding energy). In 69 cases, VASP's r²SCAN binding energy on the same structures differed by 0.03 eV on average (0.5%).", "notes": ["The lone interstitial: In HSE06's charge −1 it brings the new bonds Ga30–O66, Zn42–F261 and Zn48–F261. Charge +1 is lower in part of the gap, with holes in a new bond between two of the stack's anions beside the F. At the valence edge only the ion is used, since such a glass can trap holes in that way by itself.", "In HSE06 the valence band of amorphous HfO₂ reaches into the gap of amorphous InGa₃Zn₂O₈, to 0.37 eV, so a level or a Fermi level under that lies in that band.", "Bare: In r²SCAN charge +2 lies 2.44 eV lower, by its relaxation alone, once the defect has moved to a site nearby, which isn't counted here.", "Bare: In charge +1 the atoms ended in different forms in HSE06 and r²SCAN, so part of their difference is one of structure.", "Bare: No vacancy was annealed. An ionic glass can close up around an ionised one, so charge +2 may reach lower forms, which would raise its levels. In two bulk cells of amorphous IGZO, anneals gained 0.5 to 0.9 eV, though much of that may have been the glass's own ageing.", "Bare: A level within about 1 eV of an edge of amorphous InGa₃Zn₂O₈ may be that of a carrier which the glass traps by itself, beside the defect.", "With the passivant: Other charges were tried only in r²SCAN, which gave none that HSE06 took up. This cell can't show a shallow level."], "conventions": "Edges, levels and orbitals count from each functional's own valence edge of amorphous InGa₃Zn₂O₈, where that layer comes nearest to the bare defect, though a lone interstitial inside that layer counts from the edge at its own place. A built-in field makes that edge vary with depth, which moves any energy that changes the charge. A binding energy is what it takes to remove the passivant, and a reaction energy is negative where passivation gives energy off. An energy at an edge or at mid-gap has the Fermi level there in amorphous InGa₃Zn₂O₈, and each defect in its lowest held charge. Atoms keep their numbers in the clean stack, added ones follow those, and z runs across the layers. Each near atom is at its periodic image nearest the defect, so a bond may cross the cell's edge. An IAO charge is an atom's charge in our DFT code's intrinsic atomic orbitals.", "band_edges_eV": {"HSE06": {"amorphous InGa₃Zn₂O₈": {"valence": 0.0, "conduction": 2.86}, "amorphous HfO₂": {"valence": 0.37, "conduction": 5.93}}, "HISS": {"amorphous InGa₃Zn₂O₈": {"valence": 0.0, "conduction": 3.81}, "amorphous HfO₂": {"valence": 0.41, "conduction": 6.76}}, "TASK": {"amorphous InGa₃Zn₂O₈": {"valence": 0.0, "conduction": 2.71}, "amorphous HfO₂": {"valence": 0.24, "conduction": 5.56}}, "r²SCAN": {"amorphous InGa₃Zn₂O₈": {"valence": 0.0, "conduction": 1.71}, "amorphous HfO₂": {"valence": 0.26, "conduction": 4.71}}}, "binding_energy_eV": {"against 2 free F atoms": {"with both in charge 0": {"HSE06": 8.52, "HISS": 8.86, "r²SCAN": 9.1}, "at the valence edge": {"HSE06": 4.43, "HISS": 3.89, "r²SCAN": 6.72}, "at mid-gap": {"HSE06": 7.29, "HISS": 7.71, "r²SCAN": 8.43}, "at the conduction edge": {"HSE06": 8.52, "HISS": 8.86, "r²SCAN": 9.1}}, "against 2 separate atoms of interstitial F, as found at one place 5.4 Å into the amorphous InGa₃Zn₂O₈": {"at the valence edge, with that as the fluoride ion": {"HSE06": 3.55, "r²SCAN": 3.27}, "at mid-gap, with that as the fluoride ion": {"HSE06": 3.55, "r²SCAN": 3.27}, "at the conduction edge, with that as the fluoride ion": {"HSE06": 1.91, "r²SCAN": 2.23}, "at mid-gap, with that in its lowest charge, which in HSE06 is +1": {"HSE06": 2.47, "r²SCAN": 3.27}}}, "reaction_energy_at_mid-gap_eV": {"exchanging atoms with F₂ molecules": {"HSE06": -5.74, "HISS": -6.41, "r²SCAN": -6.72}, "from 2 HF, giving off H₂": {"HSE06": 0.07, "HISS": -0.33, "r²SCAN": -1.09}}, "effect on the gap of amorphous InGa₃Zn₂O₈": {"bare, it has a deep level in the gap; with the passivant, it is neutral across the gap": ["HSE06", "HISS", "r²SCAN"]}, "lowest_held_charges_as_the_Fermi_level_rises_through_that_gap": {"bare": {"HSE06": ["+2", "0"], "HISS": ["+2", "0"], "TASK": ["+2", "0"], "r²SCAN": ["+2", "0"]}, "passivated": {"HSE06": ["0"], "HISS": ["0"], "r²SCAN": ["0"]}}, "charge_transition_levels_eV": {"bare": {"+2/+1, which are never the lowest together in HSE06": {"HSE06": 2.75, "HISS": 3.27, "TASK": 1.99, "r²SCAN": 1.79}, "+2/0": {"HSE06": 2.04, "HISS": 2.48, "TASK": 1.38, "r²SCAN": 1.19}, "+1/0, which are never the lowest together in HSE06": {"HSE06": 1.34, "HISS": 1.7, "TASK": 0.77, "r²SCAN": 0.59}}, "passivated": "No deep level was found."}, "agreement_of_the_functionals": {"spread_of_the_binding_energy_at_mid-gap": "1.14 eV, or 16% of HSE06's binding energy", "all_give_the_reaction_with_the_elements_one_sign": true, "all_give_one_effect_on_the_gap": true}, "bare_at_mid-gap_in_HSE06": [{"charge": "+2", "net_spin_moment_mu_B": 0, "atoms": [{"atom": "Ga17", "bonds_angstrom": {"O236": 1.797, "O121": 1.828, "O122": 1.881, "O245": 1.986}, "bond_angles_degrees": [83.6, 97.9, 103.9, 107.4, 124.5, 128.9], "iao_charge": 1.08, "iao_charge_in_the_clean_stack": 1.08}, {"atom": "Ga9", "bonds_angstrom": {"O132": 1.806, "O250": 1.824, "O83": 1.889, "O218": 1.966}, "bond_angles_degrees": [85.3, 89.2, 99.9, 111.3, 135.6, 140.5], "iao_charge": 1.08, "iao_charge_in_the_clean_stack": 1.07}, {"atom": "In25", "bonds_angstrom": {"O66": 2.036, "O69": 2.066, "O240": 2.081, "O245": 2.158, "O220": 2.499}, "iao_charge": 1.22, "iao_charge_in_the_clean_stack": 1.24}, {"atom": "Ga3", "bonds_angstrom": {"O80": 1.868, "O95": 1.898, "O101": 1.899, "O105": 1.987}, "bond_angles_degrees": [83.4, 96.9, 97.7, 102.4, 122.2, 158.0], "iao_charge": 1.08, "iao_charge_in_the_clean_stack": 1.04}, {"atom": "O249", "bonds_angstrom": {"Ga5": 1.886, "Ga2": 1.952, "Zn42": 1.968}, "bond_angles_degrees": [88.1, 123.2, 125.8], "iao_charge": -0.91, "iao_charge_in_the_clean_stack": -0.88}, {"atom": "O116", "bonds_angstrom": {"Ga30": 1.866, "Zn56": 1.982, "In37": 2.138}, "bond_angles_degrees": [98.1, 106.2, 138.4], "iao_charge": -0.94, "iao_charge_in_the_clean_stack": -0.9}, {"atom": "Ga36", "bonds_angstrom": {"O220": 1.821, "O181": 1.83, "O222": 1.833, "O102": 1.934}, "bond_angles_degrees": [93.6, 94.3, 104.4, 108.5, 120.3, 126.2], "iao_charge": 1.09, "iao_charge_in_the_clean_stack": 1.08}, {"atom": "O69", "bonds_angstrom": {"Ga22": 1.864, "Zn43": 2.019, "In25": 2.066}, "bond_angles_degrees": [96.3, 118.7, 130.9], "iao_charge": -0.95, "iao_charge_in_the_clean_stack": -0.92}], "distances_across_the_defect_angstrom": {"Ga17–In25": 3.95, "Ga17–Ga9": 4.14, "Ga9–In25": 5.05}, "new_bonds_angstrom": {"Ga9–O218": 1.97, "Ga17–O245": 1.99, "In25–O69": 2.07, "In25–O220": 2.5, "Ga36–O102": 1.93}, "broken_bonds_angstrom": {"Ga3–O249": 2.64, "In25–O116": 2.9, "Ga36–O69": 2.86, "Ga40–O123": 2.52}, "largest_move_of_a_host_atom_angstrom": {"within 5 Å": 1.05, "beyond": 0.49}, "included_correction_for_periodic_images_eV": 0.21}], "passivated_in_HSE06": [{"charge": "0", "net_spin_moment_mu_B": 0, "atoms": [{"atom": "F261", "bonds_angstrom": {"Ga9": 1.842, "Ga17": 2.122}, "bond_angles_degrees": [109.2], "iao_charge": -0.48}, {"atom": "F262", "bonds_angstrom": {"Ga17": 1.831, "Zn59": 1.993}, "bond_angles_degrees": [133.3], "iao_charge": -0.58}, {"atom": "Ga17", "bonds_angstrom": {"O121": 1.803, "O236": 1.821, "F262": 1.831, "O122": 1.843, "F261": 2.122}, "iao_charge": 1.17, "iao_charge_in_the_clean_stack": 1.08}, {"atom": "Ga9", "bonds_angstrom": {"O132": 1.803, "O250": 1.831, "F261": 1.842, "O83": 1.87}, "bond_angles_degrees": [97.3, 100.1, 102.9, 111.0, 121.5, 125.0], "iao_charge": 1.14, "iao_charge_in_the_clean_stack": 1.07}, {"atom": "In25", "bonds_angstrom": {"O245": 2.012, "O66": 2.046, "O240": 2.109, "O69": 2.136}, "bond_angles_degrees": [91.6, 98.5, 101.2, 105.9, 120.1, 131.6], "iao_charge": 1.24, "iao_charge_in_the_clean_stack": 1.24}, {"atom": "O116", "bonds_angstrom": {"Ga30": 1.841, "Zn56": 1.957, "In37": 2.139}, "bond_angles_degrees": [104.1, 110.9, 135.7], "iao_charge": -0.95, "iao_charge_in_the_clean_stack": -0.9}, {"atom": "Ga40", "bonds_angstrom": {"O68": 1.822, "O134": 1.868, "O122": 1.871, "O77": 1.907}, "bond_angles_degrees": [94.7, 98.8, 103.6, 108.5, 117.6, 131.3], "iao_charge": 1.1, "iao_charge_in_the_clean_stack": 1.1}, {"atom": "O123", "bonds_angstrom": {"Ga22": 1.799, "Ga16": 1.819, "In38": 2.38}, "bond_angles_degrees": [99.0, 126.0, 132.1], "iao_charge": -0.79, "iao_charge_in_the_clean_stack": -0.78}], "distances_across_the_defect_angstrom": {"Ga17–Ga9": 3.24, "Ga17–In25": 4.4, "Ga9–In25": 4.47}, "new_bonds_angstrom": {"Ga9–F261": 1.84, "Ga17–F261": 2.12, "Ga17–F262": 1.83, "In25–O69": 2.14, "Ga36–O102": 2.09, "Zn47–O121": 1.92, "Zn59–F262": 1.99}, "broken_bonds_angstrom": {"In25–O116": 3.14, "Ga40–O123": 2.54, "Zn47–O122": 2.7, "Zn59–O121": 3.84}, "largest_move_of_a_host_atom_angstrom": {"within 5 Å": 1.32, "beyond": 0.41}, "included_correction_for_periodic_images_eV": 0.0, "near_atoms_angstrom": {"F261": [-0.69, -0.61, -0.42], "F262": [0.99, 0.58, 0.6], "Ga17": [1.42, -0.71, -0.63], "Ga9": [-1.13, -0.69, 1.36], "O250": [0.18, -1.76, 2.06], "O132": [-1.35, 0.8, 2.35], "O122": [0.96, -2.08, -1.77], "O245": [0.39, 1.9, -2.26], "O236": [2.55, 0.33, -1.61], "O121": [2.56, -1.72, 0.35], "Zn59": [2.08, 1.85, 1.68], "O83": [-2.92, -1.2, 1.14], "In25": [-1.59, 2.16, -2.05], "Ga16": [-0.68, -3.0, -1.56], "O80": [0.41, 3.0, 1.66], "O118": [-2.03, -1.97, -2.15], "O66": [-2.38, 2.64, -0.22], "O104": [1.58, 0.73, 3.22], "O260": [-1.22, -3.52, 0.14], "Ga19": [1.52, -1.09, 3.23], "Zn56": [-3.36, -1.66, -0.82], "O188": [3.01, 2.45, -0.01], "O116": [-3.84, 0.23, -0.99], "O240": [-2.24, 0.81, -3.54], "Ga30": [-4.52, 0.67, 0.66], "Ga40": [2.16, -2.99, -2.88], "O123": [-0.05, -4.24, -2.73], "O77": [3.79, -2.01, -2.94], "O69": [-1.51, 4.07, -2.99], "In37": [-4.3, 0.72, -3.02], "O68": [2.54, -4.39, -1.78], "Ga22": [0.07, 4.99, -2.43], "O134": [1.87, -2.91, -4.72], "In38": [0.13, -4.25, -5.1]}}], "higher_forms_with_the_passivant": {"charge 0": {"r²SCAN": [{"eV_higher": 0.04, "net_spin_moment_mu_B": 0, "new_bonds_angstrom": {"Ga9–F261": 1.89, "Ga14–O121": 1.86, "Ga14–F262": 2.03, "Ga17–O245": 1.89, "Ga17–F261": 1.98, "Ga17–F262": 1.93, "In25–O69": 2.06, "Ga27–O70": 2.02, "Ga33–O185": 2.28, "Ga36–O102": 1.97, "In39–O204": 2.33, "Zn47–O121": 1.92, "Zn52–O124": 1.97}, "broken_bonds_angstrom": {"Ga14–O115": 3.51, "Ga14–O124": 3.79, "Ga17–O121": 3.18, "In25–O116": 3.58, "Ga36–O69": 2.69, "In39–O61": 3.04, "In39–O181": 2.66, "Zn47–O122": 2.54, "Zn50–O70": 3.15, "Zn59–O121": 4.18}}, {"eV_higher": 0.24, "net_spin_moment_mu_B": 0, "new_bonds_angstrom": {"Ga9–F262": 1.84, "Ga17–F261": 1.93, "Ga17–F262": 1.96, "In25–O69": 2.22, "In25–F261": 2.32, "Ga36–O102": 2.26}, "broken_bonds_angstrom": {"In25–O116": 3.24, "Ga40–O123": 2.54}}, {"eV_higher": 0.36, "net_spin_moment_mu_B": 0, "new_bonds_angstrom": {"Ga9–O104": 1.98, "Ga9–F261": 1.86, "Ga9–F262": 2.06, "Ga17–F261": 2.07, "Ga17–F262": 1.92, "In25–O69": 2.14, "Ga30–O83": 1.95, "Ga36–O102": 2.13, "Zn47–O121": 1.98, "Zn59–F262": 2.17}, "broken_bonds_angstrom": {"Ga9–O83": 3.17, "In25–O116": 3.12, "Ga40–O123": 2.69, "Zn47–O122": 2.61, "Zn59–O121": 3.65}}, {"eV_higher": 0.58, "net_spin_moment_mu_B": 0, "new_bonds_angstrom": {"Ga9–F262": 1.89, "Ga17–F261": 1.97, "Ga17–F262": 1.9, "Ga22–O245": 2.22, "In25–O69": 2.2, "In25–F261": 2.18, "Ga36–O102": 2.18, "Zn47–O121": 1.98}, "broken_bonds_angstrom": {"In25–O116": 3.2, "Ga40–O123": 2.79, "Zn59–O121": 3.53}}]}}, "charges_tried_and_not_held_with_the_passivant": {"r²SCAN": {"+2": "a hole lay in the stack's own filled states, wholly or in part", "+1": "a hole lay in the stack's own filled states, wholly or in part"}}, "run_times": ["r²SCAN relaxation in our DFT code, 72 runs (259 to 261 atoms): 158 to 1,122 s each on 16 vCPUs (AMD EPYC, AMD EPYC 9R45, Intel Xeon, Intel Xeon 6975P-C).", "search of the defect's forms with the learned potential PET-MAD, 6 runs (259 to 261 atoms): 301 to 687 s each on 16 vCPUs (AMD EPYC, Intel Xeon).", "r²SCAN single point with a search for lower states in our DFT code, 8 runs (259 to 261 atoms): 178 to 545 s each on 32 vCPUs (AMD EPYC, Intel Xeon).", "r²SCAN rough single points on the proposed forms in our DFT code, 18 runs (259 to 261 atoms): 50 to 378 s each on 16 vCPUs (AMD EPYC, Intel Xeon).", "relaxations with a learned potential, and not DFT, 14 runs (259 to 261 atoms): 9 to 25 s each on one shared H100.", "HSE06 relaxation in our DFT code, 7 runs (260 to 261 atoms): 405 to 2,720 s each on 32 vCPUs (AMD EPYC, Intel Xeon).", "HSE06 single point with a search for lower states in our DFT code, 2 runs (260 to 261 atoms): 1,134 to 1,688 s each on 32 vCPUs (AMD EPYC, Intel Xeon).", "HSE06 relaxation in our DFT code (259 atoms): 26 s on one H100.", "HSE06 relaxation in our DFT code, 7 runs (259 to 261 atoms): 30 to 68 s each on one H200.", "HSE06 single point with a search for lower states in our DFT code, 5 runs (259 to 261 atoms): 62 to 109 s each on one H200.", "HISS single point with a search for lower states in our DFT code, 2 runs (259 atoms): 86 to 134 s each on one H200.", "HISS single point with a search for lower states in our DFT code, 2 runs (260 to 261 atoms): 1,857 to 2,960 s each on 32 vCPUs (Intel Xeon).", "HISS single point with a search for lower states in our DFT code (259 atoms): 83 s on one H100.", "TASK single point with a search for lower states in our DFT code, 4 runs (259 to 260 atoms): 219 to 332 s each on 32 vCPUs (AMD EPYC, Intel Xeon).", "HSE06 single point with a search for lower states in our DFT code (261 atoms): 78 s on one H100."]}